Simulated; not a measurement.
{"formula": "Ge3N4", "space_group": "I-43d", "property": "spin–orbit splittings at the band edges", "method": {"name": "r²SCAN with spin–orbit coupling", "program": "dft", "known_error": "In our tests on 11 semiconductors with no atom heavier than tellurium, r²SCAN's split-off energies were typically 5% under the measured ones (in Carrier and Wei, arXiv:cond-mat/0403409), while its gaps are usually too narrow, and its spin splittings have had only one test against measurement (Sakano et al., arXiv:1205.3005)."}, "notes": ["The bands, and so the gap, were made self-consistent with spin–orbit coupling, with no atom moved.", "Coordinates of k are in the reciprocal axes of the conventional cell.", "The remaining notes are on the crystal's structure and ground state.", "A real form can lie above another if it is made at high pressure or temperature. DFT can also misrank two forms, as r²SCAN puts rutile above anatase, and hcp Co above bcc.", "The gap in r²SCAN is typically 20 to 30% too narrow, by our tests."], "caution": "The crystal's structure or ground state is in some doubt; see the notes after the results.", "values": {"r²SCAN_gap_without_the_coupling_eV": 2.4, "r²SCAN_gap_with_the_coupling_eV": 2.4, "valence_top_at": "near k = (0.67, 0.33, 0.33)", "conduction_bottom_at": "Γ", "valence_spin_splitting_meV": 0, "conduction_spin_splitting_meV": 0, "conduction_spin_splitting_coefficient_α_eV_Å": "under 0.05"}, "structure": {"cell": {"a": 6.806}, "sites": [["Ge", "12a", 0.375, 0, 0.25], ["N", "16c", 0.2227, 0.2227, 0.2227]], "relaxed_in": "r²SCAN", "starting_structure": "a calculated one from the Alexandria database"}, "ground_state": {"method": "r²SCAN", "program": "dft", "energy_above_hull_meV_per_atom": 58, "magnetic_order": "none"}, "notes_on_the_results": {"notes": ["Without the coupling, neither edge is a threefold level that lies clear of the other bands, so no split-off energy is given.", "Spins at the valence edge: the band's two branches lie within 1 meV of each other. The edge is a valley away from the k-points at which time reversal makes them meet, so it has no linear coefficient.", "Spins at the conduction edge: the band's two branches lie within 1 meV of each other. Near Γ they have no splitting that is linear in k, or one with a coefficient under 0.05 eV Å.", "The remaining notes are on the crystal's structure and ground state.", "The crystal lies 58 meV per atom above another structure of this formula, one from the Materials Project in space group P31c."]}, "run_times": {"this_property": ["r²SCAN+SOC single point with band energies (14 atoms, 4×4×4 k-mesh, with a search for the band edges over many further k-points): 33 s on 16 vCPUs (AMD EPYC)."]}}